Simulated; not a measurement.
{"formula": "CoRh3Pt", "space_group": "Cmcm", "property": "band gap", "method": {"name": "HSE06, without phonons or spin–orbit coupling", "program": "dft", "known_error": "In our tests HSE06 closed several narrow gaps, of up to 0.3 eV, and an optical one of 0.75 eV. A zero can also be false where the real crystal has a lower symmetry."}, "notes": ["The remaining notes are on the crystal's structure and ground state.", "r²SCAN puts the magnetic metals Cr, Fe and Co too low in energy beside many of their compounds, so one that has been made can seem unstable, most of all where that element is among its competing phases.", "The magnetic orders were compared without spin–orbit coupling, which is strong on Rh, and can change which is lowest.", "r²SCAN can give a metal moments that are too large, or that the real one lacks, and can choose the wrong order."], "structure": {"cell": {"a": 3.816, "b": 18.654, "c": 3.824}, "sites": [["Co", "4c", 0, 0.2502, 0.25], ["Rh", "4c", 0, 0.0523, 0.25], ["Rh", "4c", 0, 0.6572, 0.25], ["Rh", "4c", 0, 0.8423, 0.25], ["Pt", "4c", 0, 0.4472, 0.25]], "relaxed_in": "r²SCAN", "starting_structure": "a calculated one from the Alexandria database"}, "values": {"band_gap_eV": 0.0}, "ground_state": {"method": "r²SCAN", "program": "dft", "energy_above_hull_meV_per_atom": 52, "band_gap_eV": 0.0, "band_gap_with_spin_orbit_eV": 0.0, "magnetic_order": "antiferromagnetic"}, "run_times": {"this_property": ["HSE06 single point with band energies (20 atoms, 50 k-points, bands at 11 k-points, spin-polarised): 1.7 min on 32 vCPUs (AMD EPYC).", "HSE06 single point (20 atoms, 50 k-points, spin-polarised): 76 s on 16 vCPUs (AMD EPYC).", "Together these used 74 vCPU-minutes."]}}